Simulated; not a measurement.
{"formula": "RbLiBeBr4", "space_group": "P2_1/m", "property": "relaxed structure and formation energy", "method": {"name": "r²SCAN+rVV10", "program": "dft"}, "notes": ["A learned potential took the relaxation's first steps, and DFT finished it. No distortion of lower symmetry was looked for, except any that an order of spins or orbitals brings, so the crystal may be unstable against one.", "The hull is built from a list of measured and predicted phases of these elements, in the same method. Most of those were relaxed by a learned potential and then loosely by DFT, which in a few left the potential's cell as it was.", "A label such as Br1 counts that element's sites, in the structure's order.", "The formation energy is relative to bcc Rb, bcc Li, hcp Be and solid Br₂.", "Our list of phases has no other structure of this formula, so none was compared.", "The gap of a halide in r²SCAN+rVV10 is typically 25 to 35% too narrow, by our tests."], "values": {"formation_energy_eV_per_atom": -1.572, "energy_above_hull_meV_per_atom": 21, "cohesive_energy_eV_per_atom": 3.32, "band_gap_eV": 4.81, "gap_is_direct": true, "least_direct_gap_eV": 4.81, "density_g_per_cm3": 3.7, "volume_Å3_per_atom": 27.01, "magnetic_order": "none", "dimensions_of_bonding": 3, "is_polar": false, "nearest_neighbours_Å": {"Be–Br": 2.15, "Li–Br": 2.51, "Rb–Br": 3.41}, "neighbours": {"Rb": "11 Br at 3.41 to 3.92 Å and 1 Be at 3.93 Å", "Li": "5 Br (1 at 2.51, 2 at 2.73 and 2 at 2.74 Å) [LiBr₅ square pyramid; 1 more Br at 3.36 Å]", "Be": "4 Br (1 at 2.15, 1 at 2.16 and 2 at 2.22 Å) [BeBr₄ tetrahedron, angles 104 to 115°]", "Br1": "1 Be at 2.16 Å and 4 Rb (1 at 3.46, 1 at 3.49 and 2 at 3.63 Å)", "Br2": "1 Be at 2.15 Å, 1 Li at 2.51 Å and 1 Rb at 3.41 Å", "Br3": "1 Be at 2.22 Å, 2 Li at 2.73 and 2.74 Å and 3 Rb (1 at 3.81, 1 at 3.84 and 1 at 3.92 Å)"}, "shortest_distances_of_other_pairs_Å": {"Li–Be": 2.95, "Li–Li": 3.89}, "lowest_mixture_of_other_formulas": [{"formula": "RbBeBr3", "space_group": "C2/m", "share_of_atoms": 0.714, "formation_energy_eV_per_atom": -1.536, "structure_is_from": "OQMD"}, {"formula": "LiBr", "space_group": "Fm-3m", "share_of_atoms": 0.286, "formation_energy_eV_per_atom": -1.736, "structure_is_from": "the Materials Project"}], "energy_above_that_mixture_meV_per_atom": 21}, "structure": {"cell": {"a": 5.872, "b": 7.242, "c": 9.448, "beta": 109.76}, "sites": [["Rb", "2e", 0.1713, 0.25, 0.3918], ["Li", "2e", 0.3771, 0.25, 0.9972], ["Be", "2e", 0.6662, 0.25, 0.7949], ["Br", "2e", 0.7816, 0.25, 0.6011], ["Br", "2e", 0.9556, 0.25, 0.0084], ["Br", "4f", 0.4281, 0.0087, 0.7861]], "relaxed_in": "r²SCAN+rVV10", "before_relaxation": {"source": "a calculated one from the Alexandria database", "space_group": "P2_1/m", "cell": {"a": 6.27, "b": 7.443, "c": 9.413, "beta": 107.54}, "sites": [["Rb", "2e", 0.2155, 0.25, 0.4082], ["Li", "2e", 0.3562, 0.25, 0.9866], ["Be", "2e", 0.6926, 0.25, 0.8037], ["Br", "2e", 0.8046, 0.25, 0.6052], ["Br", "2e", 0.9614, 0.25, 0.0116], ["Br", "4f", 0.4668, 0.015, 0.794]]}}, "notes_on_the_results": {"notes": ["Through its 5 Br, Li shares edges with 2 Li and 1 Be, and corners with 3 Be. Through its 4 Br, Be shares an edge with 1 Li, and corners with 3 Li. That count leaves out Rb.", "No moments survive from a start with parallel spins.", "The band gap is direct, at Γ."], "on_the_method": {"known_error": "On compounds with a large volume per atom in our tests, it missed measured formation enthalpies by 0.06 eV per atom and volumes by 1.7% on average. Its competing phases and elements may have used any of our builds. Put on one zero, their energies agreed within 0.13 meV per atom in nine of ten, but about one magnetic run in fifty ended in another state."}}, "run_times": {"relaxation_and_ground_state": ["The learned potential PET-MAD, first guess at the structure, which DFT may not use (14 atoms): 14 s on 4 vCPUs (AMD EPYC).", "r²SCAN+rVV10 single point (14 atoms, 24 k-points, spin-polarised): 16 s on 4 vCPUs (Intel Xeon).", "r²SCAN+rVV10 single point (14 atoms, 112 k-points): 4 s on 16 vCPUs (AMD EPYC).", "r²SCAN+rVV10 relaxation (14 atoms, 24 k-points, 7 steps): 11 s on 16 vCPUs (Intel Xeon).", "r²SCAN+rVV10 single point with band energies (14 atoms, 24 k-points, bands at 76 k-points): 9 s on 16 vCPUs (Intel Xeon).", "r²SCAN+rVV10 single point with band energies (14 atoms, 24 k-points, bands at 5 k-points): 6 s on 4 vCPUs (Intel Xeon).", "Together these used 8.8 vCPU-minutes."]}}